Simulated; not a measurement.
{"formula": "Au2In2Se3S", "space_group": "C2", "property": "Raman spectrum", "method": {"name": "harmonic modes at Γ, from force constants by displacements in r²SCAN+rVV10, and Born charges and Raman tensors by perturbation theory in r²SCAN, with Placzek's formula for a powder's areas at 532 nm and 300 K, off resonance", "program": "The DFT code, with our own scripts for the modes, their symmetries and their areas", "known_error": "In our tests on 40 insulators, half of 110 measured Raman lines were met within 1.4%, and nine in ten within 7%; the line of largest area was the one that is measured strongest in 8 of 10 crystals (whose spectra we took from memory), and no efficiency was set against a measured one."}, "notes": ["Strongest means of largest area. Widths aren't calculated, and a narrow line may stand taller.", "Only a few kinds of bond are examined in naming a mode's motion, so it may also stretch others.", "Stability away from Γ wasn't calculated.", "The values leave out spin–orbit coupling.", "The remaining notes are on the crystal's structure and ground state.", "The gap in r²SCAN+rVV10 is typically 20 to 30% too narrow, by our tests.", "With spin–orbit coupling a gap in r²SCAN+rVV10 is usually too narrow, so it needn't be nearer the real one than the gap without."], "caution": "Some of these results are doubtful; see the notes after them.", "structure": {"cell": {"a": 12.524, "b": 6.088, "c": 6.197, "beta": 118.8}, "sites": [["Au", "4c", 0.1295, 0, 0.6977], ["In", "4c", 0.1294, 0.489, 0.3454], ["Se", "2a", 0, 0.2223, 0], ["Se", "4c", 0.269, 0.3067, 0.778], ["S", "2b", 0, 0.7012, 0.5]], "relaxed_in": "r²SCAN+rVV10", "starting_structure": "a calculated one from the Open Quantum Materials Database"}, "values": {"lines_allowed_by_symmetry": 21, "strongest_line_cm-1": 159, "strongest_line_percent_of_area": 26, "strongest_line_efficiency_1e-9_per_cm_per_sr": 6500, "total_efficiency_1e-9_per_cm_per_sr": 25000, "lines": [{"frequency_cm-1": 45, "symmetry": "A", "area_percent_of_strongest": null, "kinetic_energy_and_motion": "Au 96%"}, {"frequency_cm-1": 46, "symmetry": "B", "area_percent_of_strongest": null, "kinetic_energy_and_motion": "Au 42%, In 32%, Se 22%"}, {"frequency_cm-1": 50, "symmetry": "B", "area_percent_of_strongest": 17, "kinetic_energy_and_motion": "Au 82%"}, {"frequency_cm-1": 57, "symmetry": "B", "area_percent_of_strongest": 5, "kinetic_energy_and_motion": "In 51%, Au 38%"}, {"frequency_cm-1": 63, "symmetry": "A", "area_percent_of_strongest": 11, "kinetic_energy_and_motion": "Au 61%, In 21%, Se 15%"}, {"frequency_cm-1": 65, "symmetry": "A", "area_percent_of_strongest": 24, "kinetic_energy_and_motion": "Au 48%, In 30%, Se 21%"}, {"frequency_cm-1": 71, "symmetry": "B", "area_percent_of_strongest": 40, "kinetic_energy_and_motion": "Se 88%"}, {"frequency_cm-1": 76, "symmetry": "B", "area_percent_of_strongest": 17, "kinetic_energy_and_motion": "In 47%, Se 37%, Au 16%"}, {"frequency_cm-1": 90, "symmetry": "A", "area_percent_of_strongest": 8, "kinetic_energy_and_motion": "In 54%, Se 42%"}, {"frequency_cm-1": 102, "symmetry": "A", "area_percent_of_strongest": 90, "kinetic_energy_and_motion": "In 65%, Se 21%"}, {"frequency_cm-1": 159, "symmetry": "A", "area_percent_of_strongest": 100, "kinetic_energy_and_motion": "Se 86%"}, {"frequency_cm-1": 172, "symmetry": "B", "area_percent_of_strongest": 4, "kinetic_energy_and_motion": "Se 86%"}, {"frequency_cm-1": 190, "symmetry": "B", "area_percent_of_strongest": 3, "kinetic_energy_and_motion": "Se 59%, In 35%"}, {"frequency_cm-1": 191, "symmetry": "A", "area_percent_of_strongest": 11, "kinetic_energy_and_motion": "Se 63%, In 32%"}, {"frequency_cm-1": 212, "symmetry": "B", "area_percent_of_strongest": 8, "kinetic_energy_and_motion": "Se 65%, In 20%"}, {"frequency_cm-1": 216, "symmetry": "A", "area_percent_of_strongest": 25, "kinetic_energy_and_motion": "Se 70%, Au 18%; stretches Au–Se"}, {"frequency_cm-1": 222, "symmetry": "A", "area_percent_of_strongest": 6, "kinetic_energy_and_motion": "Se 53%, In 45%"}, {"frequency_cm-1": 223, "symmetry": "B", "area_percent_of_strongest": 5, "kinetic_energy_and_motion": "Se 54%, In 27%, S 18%"}, {"frequency_cm-1": 248, "symmetry": "B", "area_percent_of_strongest": 5, "kinetic_energy_and_motion": "S 59%, Se 19%, Au 18%"}, {"frequency_cm-1": 307, "symmetry": "B", "area_percent_of_strongest": 2, "kinetic_energy_and_motion": "S 92%"}, {"frequency_cm-1": 337, "symmetry": "A", "area_percent_of_strongest": 1, "kinetic_energy_and_motion": "S 91%; stretches Au–S"}], "optical_modes_by_where_symmetry_allows_them": {"Raman and infrared": "10A + 11B"}, "mean_electronic_permittivity": 7.97}, "ground_state": {"method": "r²SCAN+rVV10", "program": "dft", "energy_above_hull_meV_per_atom": 67, "magnetic_order": "none"}, "notes_on_the_results": {"notes": ["Its lines under 50 cm⁻¹ aren't counted among the strongest, in the shares or in the efficiencies. They lie close to the laser's own line, and their areas go nearly as the inverse square of an unsure frequency. As calculated, and in percent of the strongest line above 50 cm⁻¹, those areas are 73 at 45 and 11 at 46 cm⁻¹.", "The line at 102 cm⁻¹ is 90% as strong as the strongest, so a small error could make them change places.", "In the vibration at 159 cm⁻¹, with the largest move of an atom taken as 0.1 Å, the first-order changes of length include +0.03 Å for Au–Se (2.44 Å long), −0.07 to −0.04 Å for In–Se (2.55 to 2.64 Å long, and changing most at 2.62) and +0.02 Å for In–S (2.59 Å long).", "For the three strongest lines above 50 cm⁻¹, the sites with at least 15% of the kinetic energy are: Se2 (71%) and Se1 (15%) in the A line at 159 cm⁻¹; In (65%) in the A line at 102 cm⁻¹; Se1 (83%) in the B line at 71 cm⁻¹. An element's sites are numbered in the structure's order.", "With a least direct gap of only 1.65 eV in r²SCAN+rVV10, the Raman strengths are rough, and in our test a gap of 1.2 eV gave ZnO the wrong strongest line. They grow fast as a gap narrows, so any error in the gap shows in them, and a laser of 2.33 eV that is near the real gap, or above it, gives other strengths, by resonance.", "Polar modes are given at their transverse frequencies, with only the Raman area that is scattered within about 15 cm⁻¹ of those. Their longitudinal and oblique waves scatter at other frequencies, up to 343 cm⁻¹, and are left out of the lines, the total and the shares.", "The remaining notes are on the crystal's structure and ground state.", "The crystal's relaxation moved far from the starting structure."]}, "run_times": {"this_property": ["r²SCAN+rVV10 finite-difference Γ-point phonons with their ground state (8 atoms, 72 k-points): 43 s on 16 vCPUs (AMD EPYC).", "r²SCAN DFPT permittivity and Born charges with their ground state (8 atoms, 72 k-points, further k-points of its own for the field's response): 70 s on 16 vCPUs (Intel Xeon).", "r²SCAN DFPT Raman tensors and χ⁽²⁾ with their ground state (8 atoms, 4×4×4 k-mesh, 448-point k-mesh for the density and further k-points of its own for the field's response): 11 min on 16 vCPUs (Intel Xeon).", "Together these used 3.5 vCPU-hours."]}}